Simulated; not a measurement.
{"formula": "RbCaF3", "space_group": "Pm-3m", "property": "relaxed structure and ground state", "method": {"name": "revPBE+D3", "program": "dft", "in_general": "The crystal is relaxed with density functional theory in a plane-wave PAW code, using revPBE+D3, with spin. That is revPBE, a GGA functional, with the D3(BJ) correction for dispersion forces. DFT starts from a learned potential's guess (PET-MAD or PET-OMat) where that lies near the starting structure, and from the starting structure too where the guess goes far. A few collinear magnetic orders are tried wherever a moment survives, and the relaxation keeps the starting symmetry unless such an order lowers it. All this is at 0 K, for perfectly ordered crystals, without zero-point energy, spin–orbit coupling or a Hubbard U."}, "structure": {"cell": {"a": 4.518}, "sites": [["Rb", "1a", 0, 0, 0], ["Ca", "1b", 0.5, 0.5, 0.5], ["F", "3c", 0, 0.5, 0.5]], "relaxed_in": "revPBE+D3", "starting_structure": "a measured one from the Crystallography Open Database", "before_relaxation": {"space_group": "Pm-3m", "cell": {"a": 4.445}, "sites": [["Rb", "1a", 0, 0, 0], ["Ca", "1b", 0.5, 0.5, 0.5], ["F", "3c", 0, 0.5, 0.5]]}}, "values": {"volume_Å3_per_atom": 18.44, "density_g_per_cm3": 3.29, "formation_energy_eV_per_atom": -3.477, "band_gap_eV": 6.68, "least_direct_gap_eV": 6.83, "magnetic_order": "none"}, "measured": ["Measured at an unlisted temperature: a = 4.445 Å (Journal of Physics C 14, 1713, 1981; COD 1530112). The relaxed volume is 5.0% larger."], "notes_on_the_results": {"notes": ["Relaxed RbCaF₃: space group Pm-3m, 5 atoms in the primitive cell, 18.44 Å³ per atom, 3.29 g/cm³", "Neighbours: Rb has 12 F at 3.19 Å [RbF₁₂ cuboctahedron]. Ca has 6 F at 2.26 Å [CaF₆ octahedron]. F has 2 Ca at 2.26 Å (180° apart) and 4 Rb at 3.19 Å. The shortest Rb–Ca distance is 3.91 Å.", "Formation energy: −3.477 eV per atom, from bcc Rb (space group Im-3m), fcc Ca (space group Fm-3m) and F₂ molecules.", "Magnetism: no moments survive from a start with parallel spins.", "Band gap (revPBE+D3): 6.68 eV, indirect, from R to Γ. The least direct gap is 6.83 eV, at Γ."]}, "run_times": {"this_calculation": ["revPBE+D3 single point, 2 runs (5 atoms): 3 s (5×5×5 k-mesh, spin-polarised) and 3 s (500 k-points) on 4 vCPUs (Intel Xeon).", "revPBE+D3 relaxation (5 atoms, 5×5×5 k-mesh, 4 steps): 4 s on 4 vCPUs (Intel Xeon).", "revPBE+D3 single point with band energies, 2 runs (5 atoms, 5×5×5 k-mesh): 3 s (bands at 52 k-points) and 3 s (bands at 16 k-points) on 4 vCPUs (Intel Xeon).", "s-dftd3, D3 dispersion energies at several volumes (5 atoms): 1 s on 4 vCPUs (AMD EPYC).", "Together these used 68 vCPU-seconds."]}}